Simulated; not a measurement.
{"formula": "KSi2P3", "space_group": "C2/c", "property": "point defect", "of": {"defect": "interstitial P"}, "method": {"name": "HSE06 supercell at one k-point, with the atoms held where r²SCAN left them after a search in PBEsol, and corrected for its size", "program": "VASP 6.6.1, with our DFT code for the band gap and the permittivities, and pydefect 0.10.1 for the correction", "known_error": "This sort of defect wasn't checked systematically, but donors' levels deeper than 0.1 eV were 0.3 eV from measured ones on average, and anion vacancies' 0.5 eV."}, "notes": ["Charges from +1 to −3 were calculated, in a supercell of 96 atoms whose images lie 10.2 Å apart. There, at one mean-value k-point, away from Γ, VASP relaxed 15 defect structures with PBEsol, and then, with r²SCAN, the best at each charge that the defect held. A relaxation stops, often at its first step in the second functional, once it is predicted to gain under 4 meV more in the first or 8 meV in the second, and that gain is counted. One that runs out of steps may have up to 50 meV left. The size correction (after Kumagai and Oba) uses a static permittivity of 8.9 to 11.3 by axis.", "Each charge's spin was chosen at a k-point that splits degenerate levels, and in PBEsol unless another came close there, so a higher one may be the true one. Only its likeliest places were calculated, so a lower one may have been missed. Only the nearest neighbours are listed, so longer bonds may be left out.", "The remaining notes are on the crystal's structure and ground state.", "The gap in r²SCAN is typically 20 to 30% too narrow, by our tests."], "caution": "Some of these results are doubtful; see the notes after them.", "values": {"host_band_gap_eV": 1.68, "stable_charges": [1, 0, -1], "transition_levels": [{"charges": "+1/0", "above_valence_band_eV": 1.57, "below_conduction_band_eV": 0.11}, {"charges": "0/-1", "above_valence_band_eV": 1.59, "below_conduction_band_eV": 0.09}]}, "structure": {"cell": {"a": 10.17, "b": 10.169, "c": 21.15, "beta": 96.91}, "sites": [["K", "8f", 0.0791, 0.1877, 0.0678], ["K", "8f", 0.1703, 0.4371, 0.432], ["Si", "4e", 0, 0.0605, 0.25], ["Si", "4e", 0, 0.5643, 0.25], ["Si", "8f", 0.0311, 0.1876, 0.874], ["Si", "8f", 0.2191, 0.4376, 0.6265], ["Si", "8f", 0.2481, 0.1876, 0.75], ["P", "8f", 0.0786, 0.3129, 0.5637], ["P", "8f", 0.1019, 0.4306, 0.185], ["P", "8f", 0.1155, 0.0554, 0.6838], ["P", "8f", 0.1345, 0.1942, 0.3151], ["P", "8f", 0.1487, 0.3197, 0.8162], ["P", "8f", 0.1719, 0.0624, 0.9364]], "relaxed_in": "r²SCAN", "starting_structure": "a measured one from the Crystallography Open Database"}, "ground_state": {"method": "r²SCAN", "program": "our DFT code", "energy_above_hull_meV_per_atom": 0, "magnetic_order": "none"}, "notes_on_the_results": {"notes": ["VASP then ran HSE06 on three of the defect's structures and on the perfect cell, with the atoms held. Those are the states that were stable in r²SCAN or might become so, and the hybrid hasn't tested any other charge. The valence-band top is the perfect cell's highest level, moved by r²SCAN's step from its k-point to the true top, and the gap of 1.7 eV is HSE06's by our DFT code.", "As the Fermi level rises through the gap, the defect's charge goes from +1 to 0, then −1. (+1/0) lies 1.57 eV above the valence-band top and 0.11 eV below the conduction-band bottom. (0/−1) lies 1.59 eV above the valence-band top and 0.09 eV below the conduction-band bottom.", "Counting from the valence-band top, the study from r²SCAN's energies, in the same gap, has (+1/0) at 1.48 eV; (0/−1) at 1.57 eV.", "At a charge of −1, it has 1 P at 2.11 Å. At a charge of 0, with one unpaired electron and 66% of the atoms' spin on one P, it has 1 P at 2.17 Å. At a charge of +1, it has 2 P at 2.12 Å.", "The charge 0 is stable by only 0.01 eV, which is within this method's error, so it may not be stable at all. The level (0/−1) lies so near the conduction-band bottom that the charge −1 may not be stable."]}, "run_times": {"this_property": ["Our DFT code, r²SCAN single point (48 atoms, 15 k-points): 9 s on 16 vCPUs (AMD EPYC).", "Our DFT code, HSE06 single point with band energies (48 atoms, 9 k-points, bands at 1 k-point): 3.2 min on 32 vCPUs (Intel Xeon).", "Our DFT code, r²SCAN single point with band energies (48 atoms, 18 k-points, bands at 4 k-points): 28 s on 4 vCPUs (Intel Xeon 6975P-C).", "Our DFT code, r²SCAN DFPT Γ-point phonons, permittivity and Born charges with their ground state (48 atoms, 24 k-points, further k-points of its own for the field's response): 5.1 min on 16 vCPUs (AMD EPYC).", "pydefect, finite-size charge corrections, 17 runs: 2 s each on 4 vCPUs, summing to 34 s.", "Its runs, timed or not, include those on the perfect crystal, and the semilocal search for the defect's structures."]}}